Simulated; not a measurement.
{"material": "HfO2 with Fe on 12.5% of the cation sites and compensating vacancies on 3.12% of the O sites, stress-free", "series": ["HfO2 with 4 X on cation sites and 2 anion vacancies, in a cell of 32 formula units, stress-free: the element X changes", "Fluorite oxides with 4 Fe on cation sites and 2 anion vacancies, in a cell of 32 formula units, stress-free: the host changes", "HfO2 with 2n Fe on cation sites and n anion vacancies, in a cell of 32 formula units, stress-free: the number n changes"], "method": "Plane-wave PAW DFT in our DFT code, with static nuclei, in a neutral periodic cell of 32 formula units, Hf28Fe4O62. Structures were searched with the learned potential PET-MAD, which also proposed the steps, and relaxed on r²SCAN+rVV10's forces at the k-point (¼, ¼, ¼). Values in r²SCAN, PBEsol and LDA are each relaxed again in that functional, on its own lattice, and HSE06's are single points on the r²SCAN+rVV10 structures. Energies, gaps and charges are taken on four k-points that include Γ, after a search for lower electronic states, which also tries spin in the main method, and in the others if the gap is narrow. A gap is between the last filled and the first empty level there, a defect's included. The smooth cutoff is centred at 570 eV, or 510 eV in HSE06. The cell's edges are free and its angles held. The polar phase's long axis is a, its polar and spacer layers alternate along b, and its polar axis is c. Space groups are those of the pure oxides. The starting state was tested for a plateau by relaxing its atoms further, towards 0.001 eV/Å, and then its cell if they moved, and any fall of over 0.5 meV per formula unit was kept. The reversed states and any minimum on a route weren't tested so. The cations are in one fixed quasi-random arrangement. The moments of Fe start high and parallel, and there is no Hubbard U. The search for lower states seldom changes that order, though opposed moments can lie lower, and by unlike amounts in different structures. Coordinations are Hoppe's effective ones, with their weighted bond lengths. The dopants' and vacancies' sites aren't searched again in the reversed state, so it can differ in energy. Uniform reversal is a climbing elastic band on which the rows of anions along c are held in step, as is the ions' net shift along a and b. The atoms are otherwise free. A barrier is its top over the starting state. That top wasn't tested for a second unstable direction, so a lower way may lie beside it. The polarisation is half the charge that a reversal moves along c, by Berry phases. Those phases, and the images' and the reversed state's energies, are at (¼, ¼, ¼). The steepest slope is the field along c at which the band's own path would run downhill throughout. Nothing is relaxed in a field, so it only estimates the intrinsic coercive field. Real films switch by nuclei and moving walls, at lower fields. The free path holds no atoms, and its barrier depends on the cell's size. It was searched with PET-MAD, on which its way between the saddles rests. The other methods have only the saddle that is highest in the main one.", "known_errors": ["The checks against measurements give mean differences, for r²SCAN+rVV10 unless another method is named. Our marks were set beforehand. A value's is in brackets, and changes between compositions or stresses have to be within 50% of their size, with 80% going the right way.", "The polarisation by the tetragonal route, against spontaneous ones inferred from Y-doped HfO2 films: 12% off on 3 values (mark 20%). This met our marks.", "That polarisation, against √3 times the remanent one of (111) HfO2 films with Ce, Y or Zr: 2.1 times as large on 5 values (mark 20%); the changes are 46% off; 2 of 2 go the right way. This missed our marks. A remanent value counts only the part of a film that is polar and switches.", "The steepest slope of a uniform reversal's energy against its polarisation, on the route where it's least, against the coercive fields along c of (111) HfO2 films with Ce, Y or Zr: 7.7 times as large on 5 values (mark 50%). This missed our marks. Films switch by nuclei and moving walls.", "Barriers have no measured values. Other dopants weren't checked, nor the effects of vacancies or strain.", "VASP's r²SCAN+rVV10 differs by 4% on 22 barriers (of 74 meV per formula unit on average).", "In undoped crystals, on 24 barriers (of 106 meV per formula unit on average), the differences from the RPA are 5% for r²SCAN+rVV10, 7% for r²SCAN, 5% for PBEsol, 9% for LDA and 12% for HSE06.", "The free path is searched twice, the second time harder, and the lower sound one is kept. ", "Our DFT code warns that the Berry phases' mesh is coarse, but 2×2×4 k-points changed 15 polarisations by 0.3% at most.", "Another quasi-random arrangement of the dopants changed 48 uniform barriers by 11% on average, and 37 meV per formula unit at most."], "doubts": ["Some of these results are doubtful; see the notes after them."], "starting_state": {"r²SCAN+rVV10": {"a_b_c_A": [5.222, 5.003, 5.044], "volume_per_cation_site_A3": 32.94, "by_element": {"Fe": {"coordination": 5.2, "bond_A": 2.005, "bader_charge_e": 1.87}, "Hf": {"coordination": 6.5, "bond_A": 2.119, "bader_charge_e": 2.72}, "O": {"coordination": 3.3, "bond_A": 2.106, "bader_charge_e": -1.35}}, "mean_anion_shifts_from_fluorite_A": {"tetragonal_along_a": 0.355, "polar_along_c": 0.256, "antipolar_along_c": 0.284}, "moment_muB": 20.0}, "gap_eV": {"r²SCAN+rVV10": 1.58, "HSE06": 3.55}}, "uniform_reversal": {"by the tetragonal structure": {"motion": "The threefold oxygens go back through their fluorite sites, and the same layers end polar.", "barrier_meV_per_formula_unit": {"r²SCAN+rVV10": 88.0, "r²SCAN": 83.2, "PBEsol": 81.3, "LDA": 81.9, "HSE06": 86.3}, "polarisation_uC_per_cm2": {"r²SCAN+rVV10": 43.8, "r²SCAN": 40.1, "PBEsol": 43.8, "LDA": 46.8}, "steepest_slope_as_a_field_there_and_back_MV_per_cm": {"LDA": [14.9, 6.4]}, "reversed_state's_energy_meV_per_formula_unit": {"r²SCAN+rVV10": 65.8, "r²SCAN": 65.3, "PBEsol": 63.2, "LDA": 64.0}, "no_field": "In r²SCAN+rVV10, r²SCAN and PBEsol the band takes another way, or is too irregular for one.", "r²SCAN+rVV10": {"band": "It began as a straight one by the undistorted tetragonal structure, since a band by way of the relaxed tetragonal minimum was higher.", "anions'_mean_travel_against_the_cations_A": 0.48, "effective_charge_of_an_anion_over_that_travel_e": -1.94, "images": {"charge_switched_uC_per_cm2": [0.0, 6.6, 15.4, 25.7, 37.0, 45.3, 42.1, 45.1, 54.0, 64.4, 73.5, 81.2, 87.6], "energy_meV_per_formula_unit": [0.0, 9.8, 39.5, 64.3, 67.5, 72.1, 74.9, 76.7, 83.5, 88.2, 82.6, 71.3, 65.8], "largest_force_left_eV_per_A": 0.06}}, "top": {"r²SCAN+rVV10": {"a_b_c_A": [5.211, 5.033, 5.03], "volume_per_cation_site_A3": 32.98, "by_element": {"Fe": {"coordination": 5.1, "bond_A": 2.007, "bader_charge_e": 1.88}, "Hf": {"coordination": 6.2, "bond_A": 2.115, "bader_charge_e": 2.72}, "O": {"coordination": 3.2, "bond_A": 2.104, "bader_charge_e": -1.35}}, "mean_anion_shifts_from_fluorite_A": {"tetragonal_along_a": 0.309, "polar_along_c": -0.093, "antipolar_along_c": -0.106}, "moment_muB": 20.0}, "gap_eV": {"r²SCAN+rVV10": 1.9, "HSE06": 3.76}}}, "with the layers changing roles": {"motion": "The spacer layers turn polar as the polar ones turn into spacers. Halfway is the Pbcn structure, or the tetragonal one where the antipolar shift vanishes.", "barrier_meV_per_formula_unit": {"r²SCAN+rVV10": 118.0, "r²SCAN": 96.5, "PBEsol": 117.1, "HSE06": 84.4}, "HSE06_along_the_band": {"about": "The r²SCAN+rVV10 top is image 7, where the start is 0. HSE06 was run on each inner image whose r²SCAN+rVV10 energy over the start is positive and exceeds 80% of HSE06's at that top, and its highest counts as its top. Its own path wasn't relaxed.", "energy_by_image_meV_per_formula_unit": {"3": 42.4, "4": 59.0, "5": 80.5, "6": 84.4, "7": 74.7, "8": 79.0, "9": 80.4, "10": 69.4}}, "another_way": "In r²SCAN+rVV10 this band keeps an antipolar shift halfway, as the Pbcn structure does. A second band to the same state, begun by the tetragonal structure, has a barrier of 88.2 meV per formula unit. So this route's other values aren't for the lowest way to that state.", "polarisation_uC_per_cm2": {"r²SCAN+rVV10": 45.5, "r²SCAN": 43.1, "PBEsol": 45.7, "LDA": 48.5}, "steepest_slope_as_a_field_there_and_back_MV_per_cm": {"PBEsol": [16.6, 14.7]}, "reversed_state's_energy_meV_per_formula_unit": {"r²SCAN+rVV10": 47.3, "r²SCAN": 47.4, "PBEsol": 45.2, "LDA": 46.4}, "no_field": "In r²SCAN+rVV10, r²SCAN and LDA the band takes another way, or is too irregular for one.", "antipolar_shift_near_halfway_A": {"r²SCAN+rVV10": 0.3, "r²SCAN": 0.32, "PBEsol": 0.34, "LDA": 0.02}, "r²SCAN+rVV10": {"anions'_mean_travel_against_the_cations_A": 0.5, "effective_charge_of_an_anion_over_that_travel_e": -1.93, "images": {"charge_switched_uC_per_cm2": [0.0, 7.9, 16.2, 25.0, 33.5, 43.4, 56.4, 53.1, 58.2, 64.7, 73.3, 82.6, 91.0], "energy_meV_per_formula_unit": [0.0, 8.8, 32.5, 61.0, 84.2, 110.9, 116.7, 118.2, 116.5, 108.5, 86.0, 58.8, 47.3], "largest_force_left_eV_per_A": 0.06}}, "top": {"r²SCAN+rVV10": {"a_b_c_A": [5.552, 4.932, 5.125], "volume_per_cation_site_A3": 35.08, "by_element": {"Fe": {"coordination": 5.2, "bond_A": 1.992, "bader_charge_e": 1.89}, "Hf": {"coordination": 5.6, "bond_A": 2.073, "bader_charge_e": 2.72}, "O": {"coordination": 2.9, "bond_A": 2.066, "bader_charge_e": -1.35}}, "mean_anion_shifts_from_fluorite_A": {"tetragonal_along_a": 0.51, "polar_along_c": -0.031, "antipolar_along_c": 0.341}, "moment_muB": 20.0}, "gap_eV": {"r²SCAN+rVV10": 1.94, "HSE06": 3.73}}}, "across the cation planes": {"motion": "The threefold oxygens go on through a plane of cations, by the Pbcm structure. That moves charge the opposite way to the other two routes.", "barrier_meV_per_formula_unit": {"r²SCAN+rVV10": 141.5, "r²SCAN": 152.2, "PBEsol": 134.3, "LDA": 130.7, "HSE06": 166.4}, "polarisation_uC_per_cm2": {"r²SCAN+rVV10": 72.8, "r²SCAN": 74.0, "PBEsol": 72.3}, "no_polarisation": {"LDA": "The gap falls under 0.15 eV on this route."}, "steepest_slope_as_a_field_there_and_back_MV_per_cm": {"r²SCAN+rVV10": [16.6, 14.2], "r²SCAN": [17.8, 15.3], "PBEsol": [17.0, 14.5]}, "reversed_state's_energy_meV_per_formula_unit": {"r²SCAN+rVV10": 22.0, "r²SCAN": 20.7, "PBEsol": 17.9, "LDA": 19.6}, "r²SCAN+rVV10": {"anions'_mean_travel_against_the_cations_A": 0.763, "effective_charge_of_an_anion_over_that_travel_e": -2.02, "images": {"charge_switched_uC_per_cm2": [0.0, 9.2, 22.7, 39.1, 58.9, 82.9, 97.9, 112.3, 125.1, 136.4, 145.6], "energy_meV_per_formula_unit": [0.0, 11.9, 52.6, 103.9, 132.7, 141.7, 130.1, 97.7, 61.1, 35.6, 22.0], "largest_force_left_eV_per_A": 0.08}}, "top": {"r²SCAN+rVV10": {"a_b_c_A": [5.213, 4.932, 5.028], "volume_per_cation_site_A3": 32.32, "by_element": {"Fe": {"coordination": 4.9, "bond_A": 2.0, "bader_charge_e": 1.84}, "Hf": {"coordination": 6.3, "bond_A": 2.116, "bader_charge_e": 2.71}, "O": {"coordination": 3.1, "bond_A": 2.092, "bader_charge_e": -1.34}}, "mean_anion_shifts_from_fluorite_A": {"tetragonal_along_a": 0.35, "polar_along_c": 0.686, "antipolar_along_c": 0.668}, "moment_muB": 20.0}, "gap_eV": {"r²SCAN+rVV10": 1.6, "HSE06": 3.6}}}}, "easiest_uniform_route": {"r²SCAN+rVV10": "by the tetragonal structure or with the layers changing roles (within 2 meV)", "note": "r²SCAN+rVV10 counts the second band with the layers changing roles. The other methods have only the first bands."}, "lowest_free_path_found": {"search": "PET-MAD relaxed 14 paths, towards 3 reversed states. The one that was kept, by its r²SCAN+rVV10 top, began as the route with the layers changing roles, taken as a moving front. It has 4 high summits in PET-MAD, of which r²SCAN+rVV10 refined 1. No path began from the second, lower band with the layers changing roles, which might have led to a lower one.", "barrier_meV_per_formula_unit": {"r²SCAN+rVV10": 68.2, "HSE06": 63.9}, "r²SCAN+rVV10": {"barrier_eV_per_cell": 2.18, "barrier_over_the_lowest_uniform_one": 0.78, "rows_of_oxygen_at_the_top": {"under a fifth of the way": 2, "on their way": 7, "over four fifths of the way": 7}}, "top": {"r²SCAN+rVV10": {"a_b_c_A": [5.219, 5.029, 5.048], "volume_per_cation_site_A3": 33.12, "by_element": {"Fe": {"coordination": 4.7, "bond_A": 1.971, "bader_charge_e": 1.87}, "Hf": {"coordination": 6.2, "bond_A": 2.112, "bader_charge_e": 2.72}, "O": {"coordination": 3.1, "bond_A": 2.096, "bader_charge_e": -1.35}}, "mean_anion_shifts_from_fluorite_A": {"tetragonal_along_a": 0.329, "polar_along_c": -0.115, "antipolar_along_c": 0.134}, "moment_muB": 20.0}, "gap_eV": {"r²SCAN+rVV10": 1.88, "HSE06": 3.77}}}, "changes": {"from": "HfO2, stress-free", "the barrier to uniform reversal by the tetragonal structure, in meV per formula unit": {"r²SCAN+rVV10": 2.4, "r²SCAN": -1.4, "PBEsol": 1.5, "LDA": 3.0, "HSE06": 6.1, "methods_agree_on_the_sign": "too close to tell"}, "the barrier to uniform reversal with the layers changing roles, in meV per formula unit": {"r²SCAN+rVV10": 25.2, "r²SCAN": 31.0, "PBEsol": 26.8, "HSE06": 32.4, "methods_agree_on_the_sign": "yes among these, but there is no value in LDA"}, "the barrier to uniform reversal across the cation planes, in meV per formula unit": {"r²SCAN+rVV10": -26.2, "r²SCAN": -29.8, "PBEsol": -36.2, "LDA": -35.5, "HSE06": -33.7, "methods_agree_on_the_sign": "yes"}, "the barrier on the lowest free path found, in meV per formula unit": {"methods_agree_on_the_sign": "no among these, but there is no value in r²SCAN, PBEsol and LDA", "note": "The two paths lead to different reversed states, by different routes, which the methods can rank differently."}, "the polarisation that reverses by the tetragonal structure, in μC/cm²": {"r²SCAN+rVV10": -10.1, "r²SCAN": -12.1, "PBEsol": -10.6, "LDA": -10.1, "methods_agree_on_the_sign": "yes"}, "the polarisation that reverses across the cation planes, in μC/cm²": {"r²SCAN+rVV10": 4.6, "r²SCAN": 4.7, "PBEsol": 4.6, "methods_agree_on_the_sign": "yes among these, but there is no value in LDA"}}, "r²SCAN+rVV10_structure_at_the_top_by_the_tetragonal_structure": {"cell_A": [[10.423, 0.0, 0.0], [0.0, 10.065, 0.0], [0.0, 0.0, 10.061]], "fractional_positions": {"Fe": "0.9872 0.0028 0.0308; 0.2718 0.4985 0.2712; 0.4860 0.4946 0.5264; 0.5257 0.7208 0.7461", "Hf": "0.0015 0.0114 0.5179; 0.0017 0.2491 0.2613; 0.0078 0.2561 0.7736; 0.9898 0.5112 0.0292; 0.9982 0.5068 0.5096; 0.9962 0.7514 0.2669; 0.9908 0.7522 0.7653; 0.2594 0.0065 0.2673; 0.2439 0.0281 0.7507; 0.2421 0.2423 0.0221; 0.2462 0.2718 0.5029; 0.2568 0.5058 0.7635; 0.2400 0.7255 0.0452; 0.2502 0.7510 0.5193; 0.5009 0.0074 0.0303; 0.4894 0.9977 0.5354; 0.5098 0.2395 0.2849; 0.5123 0.2544 0.7677; 0.4878 0.5028 0.0230; 0.5076 0.7311 0.2882; 0.7586 0.9980 0.2804; 0.7669 0.0096 0.7844; 0.7339 0.2447 0.0304; 0.7449 0.2421 0.5302; 0.7514 0.4979 0.2773; 0.7633 0.5040 0.7754; 0.7243 0.7486 0.0261; 0.7457 0.7440 0.5273", "O": "0.1453 0.1182 0.1505; 0.1035 0.1407 0.3963; 0.1466 0.1473 0.6363; 0.1029 0.1056 0.8926; 0.0786 0.3494 0.1063; 0.1548 0.3938 0.3744; 0.0981 0.3853 0.6305; 0.1704 0.3560 0.8693; 0.1378 0.6035 0.1607; 0.0924 0.6545 0.4116; 0.1492 0.6398 0.6542; 0.0974 0.6535 0.9074; 0.0866 0.8576 0.1137; 0.1590 0.8908 0.3934; 0.0984 0.8951 0.6630; 0.3963 0.1384 0.1473; 0.3546 0.1297 0.3973; 0.3931 0.1351 0.6504; 0.3551 0.0964 0.9022; 0.3277 0.3963 0.1202; 0.4075 0.3788 0.3839; 0.3459 0.3883 0.6298; 0.4126 0.3829 0.8774; 0.3918 0.6368 0.1479; 0.3465 0.6318 0.3921; 0.4000 0.6291 0.6430; 0.3437 0.6356 0.8997; 0.3314 0.8966 0.1055; 0.4085 0.8787 0.3897; 0.3445 0.8852 0.6553; 0.6403 0.1058 0.1502; 0.6044 0.0983 0.4018; 0.6465 0.1120 0.6528; 0.6027 0.1307 0.9029; 0.5789 0.3553 0.1284; 0.6723 0.3362 0.3657; 0.5921 0.3605 0.6185; 0.6657 0.3686 0.8798; 0.6381 0.6096 0.1474; 0.5994 0.5921 0.4008; 0.6538 0.6147 0.6486; 0.5969 0.6232 0.8950; 0.5728 0.8508 0.1297; 0.6670 0.8406 0.3668; 0.5906 0.8511 0.6190; 0.6439 0.8826 0.8869; 0.8883 0.1277 0.1490; 0.8569 0.1293 0.4031; 0.9007 0.1280 0.6510; 0.8525 0.1592 0.8929; 0.8354 0.3916 0.1201; 0.9117 0.3912 0.3703; 0.8451 0.3814 0.6292; 0.9279 0.4156 0.8653; 0.8860 0.6327 0.1505; 0.8489 0.6298 0.3965; 0.8982 0.6280 0.6441; 0.8455 0.6502 0.8947; 0.8328 0.8828 0.1303; 0.9112 0.8904 0.3820; 0.8450 0.8796 0.6381; 0.9207 0.9061 0.8798"}}, "notes_on_the_results": {"doubts": ["In LDA the band with the layers changing roles settled on another way than in r²SCAN+rVV10, so its top (81.4 meV per formula unit) isn't counted as this route's barrier.", "In r²SCAN+rVV10 and r²SCAN the band with the layers changing roles turns sharply at its highest image, which thus wasn't climbing when the band ended. So that barrier is only that image's height, and may be no saddle's.", "In images of the route with the layers changing roles, our DFT code warned of lower_energy_magnetic_state.", "On the route across the cation planes, in r²SCAN+rVV10, r²SCAN, PBEsol and LDA, an atom ends on another site than its own, as when it fills a vacancy. That hop is part of the route's energies and of the charge that it moves.", "r²SCAN+rVV10 found no saddle near the free path's top, which was only relaxed across PET-MAD's path, and wasn't relaxed in other functionals."]}, "run_times": ["tighter r²SCAN+rVV10 relaxations of the phases in our DFT code, 15 runs (94 atoms): 109 to 371 s each on 8 vCPUs (AMD EPYC, Intel Xeon).", "one route's r²SCAN+rVV10 relaxations and elastic bands in our DFT code, with starts and steps from PET-MAD, 5 runs (94 atoms): 2,179 to 4,529 s each on 8 vCPUs (AMD EPYC).", "a search for paths with PET-MAD, and its r²SCAN+rVV10 saddles in our DFT code, 2 runs (94 atoms): 2,718 to 2,958 s each on 16 vCPUs (AMD EPYC).", "r²SCAN+rVV10 single points in our DFT code, with a search for lower electronic states and Bader charges (94 atoms): 1,994 s on 16 vCPUs (AMD EPYC).", "the phases, bands and saddle relaxed again in r²SCAN, in our DFT code, with steps from PET-MAD (94 atoms): 7,859 s on 8 vCPUs (AMD EPYC).", "tighter r²SCAN relaxations of the phases in our DFT code (94 atoms): 560 s on 8 vCPUs (AMD EPYC).", "r²SCAN single points in our DFT code, with a search for lower electronic states (94 atoms): 2,047 s on 16 vCPUs (AMD EPYC).", "the phases, bands and saddle relaxed again in PBEsol, in our DFT code, with steps from PET-MAD (94 atoms): 5,047 s on 8 vCPUs (AMD EPYC).", "tighter PBEsol relaxations of the phases in our DFT code (94 atoms): 436 s on 8 vCPUs (AMD EPYC).", "PBEsol single points in our DFT code, with a search for lower electronic states (94 atoms): 1,011 s on 16 vCPUs (AMD EPYC).", "the phases, bands and saddle relaxed again in LDA, in our DFT code, with steps from PET-MAD (94 atoms): 6,321 s on 8 vCPUs (AMD EPYC).", "tighter LDA relaxations of the phases in our DFT code (94 atoms): 341 s on 8 vCPUs (AMD EPYC).", "LDA single points in our DFT code, with a search for lower electronic states (94 atoms): 715 s on 16 vCPUs (AMD EPYC).", "HSE06 single points in our DFT code, with a search for lower electronic states (94 atoms): 190 s on one H200.", "r²SCAN+rVV10 single points in our DFT code, with a search for lower electronic states and Berry phases (94 atoms): 5,497 s on 16 vCPUs (AMD EPYC).", "r²SCAN single points in our DFT code, with a search for lower electronic states and Berry phases (94 atoms): 3,733 s on 16 vCPUs (AMD EPYC).", "PBEsol single points in our DFT code, with a search for lower electronic states and Berry phases (94 atoms): 2,309 s on 16 vCPUs (AMD EPYC).", "LDA single points in our DFT code, with a search for lower electronic states and Berry phases (94 atoms): 3,010 s on 16 vCPUs (AMD EPYC).", "r²SCAN+rVV10 single points in our DFT code, with a search for lower electronic states, 3 runs (94 atoms): 488 to 747 s each on 16 vCPUs (AMD EPYC).", "HSE06 single points in our DFT code, with a search for lower electronic states (94 atoms): 211 s on one H100."]}